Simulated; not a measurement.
{"formula": "NpFe4P12", "space_group": "Im-3", "property": "relaxed structure and formation energy", "method": {"name": "r²SCAN", "program": "dft", "known_error": "On compounds of Pa to Cm in our tests, with or without rVV10, it missed over 50 measured formation enthalpies by 0.07 to 0.08 eV per atom and 147 volumes by 2.2% on average."}, "notes": ["A learned potential took the relaxation's first steps, and DFT finished it. No distortion of lower symmetry was looked for, except any that an order of spins or orbitals brings, so the crystal may be unstable against one.", "The values with spin–orbit coupling rest on a further run, with no atom moved and the spins started along c. All the others leave it out. With Pa to Cm we haven't tested the coupling's effect on the formation energy against measurement, and it can differ much between functionals and between programs.", "The hull is built from a list of measured and predicted phases of these elements, in the same method. Most of those were relaxed by a learned potential and then loosely by DFT, which in a few left the potential's cell as it was.", "In our tests the cohesive energies of 22 transition metals missed by 0.4 eV per atom on average, and a compound carries its elements' errors in proportion.", "In our tests the cohesive energies of Th to Cm missed by up to 1 eV per atom.", "Our list of phases has no other structure of this formula, so none was compared.", "The relaxed crystal is itself among the listed phases, one from the Materials Project.", "r²SCAN puts the magnetic metals Cr, Fe and Co too low in energy beside many of their compounds, so one that has been made can seem unstable, most of all where that element is among its competing phases. In our tests, the formation energies of CoSb, Co₂P, Zr₂Co, HfCo₂, FeGe, FeSi and Cr₃Si lay about 0.1 to 0.2 eV per atom above measured ones, but those of Pt's alloys with Cr or Fe (CrPt₃, FePt, FePt₃ and Fe₃Pt) lay about as far below.", "A partly filled 5f shell has several states in r²SCAN, and a calculation can end in one that is up to 0.1 eV per atom above the lowest, with another gap and another ranking of the magnetic orders.", "The moments on neptunium are the spins alone, without the orbital moment, which opposes the spin and is usually as large or larger. The real moments on neptunium, and their order, may be quite different, or they may vanish.", "Neptunium has no stable isotope, so this crystal is radioactive.", "r²SCAN can choose the wrong magnetic order, or give one to a crystal that really has none."], "caution": "Some of these results are doubtful; see the notes after them.", "values": {"formation_energy_eV_per_atom": -0.568, "energy_above_hull_meV_per_atom": 0, "cohesive_energy_eV_per_atom": 4.31, "band_gap_eV": 0.32, "gap_is_direct": false, "least_direct_gap_eV": 0.34, "density_g_per_cm3": 5.95, "volume_Å3_per_atom": 13.66, "magnetic_order": "ferromagnetic", "kind_of_order_is_decided_in_this_method": true, "net_moment_μB_per_formula_unit": 3.0, "formation_energy_with_spin_orbit_eV_per_atom": -0.562, "band_gap_with_spin_orbit_eV": 0.3, "dimensions_of_bonding": 3, "is_polar": false, "nearest_neighbours_Å": {"Fe–P": 2.22, "Np–P": 2.95}, "neighbours": {"Np": "12 P at 2.95 Å [distorted NpP₁₂ icosahedron]", "Fe": "6 P at 2.22 Å [FeP₆ octahedron, angles 83 to 97°]", "P": "2 Fe at 2.22 Å, 2 P at 2.32 and 2.34 Å and 1 Np at 2.95 Å"}, "shortest_distances_of_other_pairs_Å": {"Np–Fe": 3.35, "Fe–Fe": 3.87}, "lowest_mixture_of_other_formulas": [{"formula": "FeP2", "space_group": "Pnnm", "share_of_atoms": 0.441, "formation_energy_eV_per_atom": -0.433, "structure_is_from": "the Materials Project"}, {"formula": "FeP4", "space_group": "C2/c", "share_of_atoms": 0.441, "formation_energy_eV_per_atom": -0.353, "structure_is_from": "the Materials Project"}, {"formula": "NpP", "space_group": "Fm-3m", "share_of_atoms": 0.118, "formation_energy_eV_per_atom": -1.476, "structure_is_from": "the Materials Project"}], "energy_above_that_mixture_meV_per_atom": -47}, "measured": ["Measured: saturation moment per atom 0.0794 μB (filled skutterudite, single crystal, along [100], 5 K, easy axis, below 1 T)."], "structure": {"cell": {"a": 7.743}, "sites": [["Np", "2a", 0, 0, 0], ["Fe", "8c", 0.25, 0.25, 0.25], ["P", "24g", 0, 0.151, 0.35]], "relaxed_in": "r²SCAN", "before_relaxation": {"source": "a calculated one from the Materials Project", "space_group": "Im-3", "cell": {"a": 7.732}, "sites": [["Np", "2a", 0, 0, 0], ["Fe", "8c", 0.25, 0.25, 0.25], ["P", "24g", 0, 0.1509, 0.3502]]}}, "notes_on_the_results": {"notes": ["Through its 12 P, Np shares faces with 8 Fe. Through its 6 P, Fe shares faces with 2 Np, and corners with 6 Fe (Fe–P–Fe 121°).", "The formation energy is relative to α-Np, ferromagnetic bcc Fe and black P (measured enthalpies usually start from red P or else from white P, which lies higher).", "The band gap is indirect, from Γ to a point near k = (0.75, 0.25, 0.25). Both edges of the gap belong to the majority spin. The least direct gap within one spin lies at Γ. Here k is in the reciprocal axes of the conventional cell.", "Spin–orbit coupling changes the gap by at most a third, and on average narrows the direct gaps by under a third of the least one, so the bands are taken not to be inverted by it.", "In r²SCAN, a gap as narrow as this crystal's is often half the real one, or less."]}, "run_times": {"relaxation_and_ground_state": ["The learned potential PET-OMat, first guess at the structure, which DFT may not use (17 atoms): 14 s on 4 vCPUs (AMD EPYC).", "r²SCAN single point, 5 runs (17 atoms, spin-polarised): from 26 s (5×5×5 k-mesh, light settings) to 54 s (4×4×4 k-mesh) on 4 vCPUs (Intel Xeon), summing to 3.2 min.", "r²SCAN single point, 9 runs (spin-polarised): from 12 s (34 atoms, 54 k-points, light settings) to 2.2 min (34 atoms, 108 k-points, light settings) on 16 vCPUs, summing to 8.8 min.", "r²SCAN relaxation (17 atoms, 5×5×5 k-mesh, spin-polarised, 4 steps): 22 s on 16 vCPUs (Intel Xeon).", "r²SCAN single point with band energies, 2 runs (17 atoms, 6×6×6 k-mesh, spin-polarised): 30 s (bands at 36 k-points) and 32 s (bands at 9 k-points) on 16 vCPUs (Intel Xeon).", "r²SCAN single point with band energies (17 atoms, 4×4×4 k-mesh, bands at 10 k-points, spin-polarised): 38 s on 4 vCPUs (Intel Xeon).", "r²SCAN+SOC single point with band energies, 2 runs (17 atoms, 4×4×4 k-mesh): 78 s (bands at 10 k-points) and 10 min (with a search for the band edges over many further k-points) on 16 vCPUs.", "Together these used 6.0 vCPU-hours."]}}